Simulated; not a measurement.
{"formula": "SrP2", "space_group": "P2_1/m", "property": "plasma frequency and Fermi velocity", "method": {"name": "r²SCAN", "program": "The DFT code and BoltzTraP2 26.3.1", "known_error": "In our tests on 28 metals, its plasma frequencies missed the measured ones by 13% in the median and were mostly too high, most of all in the magnets Fe and FeSn, at 1.7 and 2.6 times the measured."}, "notes": ["BoltzTraP2 interpolated the bands from 8685 irreducible k-points. The sums over the Fermi surface are at 300 K, without spin–orbit coupling. The plasma frequency is Drude's, unscreened. All electrons are taken to have one mean free path λ, which isn't calculated. Correlations that make electrons heavier are left out."], "caution": "The crystal's structure or ground state is in some doubt; see the notes after the results.", "values": {"plasma_frequency_eV": 2.71, "rms_fermi_velocity_1e5_m_per_s": 5.63, "resistivity_times_mean_free_path_1e-16_ohm_m2": 41.9, "lowest_plasma_frequency_eV": 1.62, "highest_plasma_frequency_eV": 4.01, "resistivity_times_mean_free_path_along_best_axis_1e-16_ohm_m2": 23.0, "resistivity_times_mean_free_path_along_worst_axis_1e-16_ohm_m2": 75.4}, "structure": {"cell": {"a": 4.329, "b": 3.73, "c": 8.718, "beta": 99.71}, "sites": [["Sr", "2e", 0.0753, 0.25, 0.2251], ["P", "2e", 0.4805, 0.25, 0.9275], ["P", "2e", 0.652, 0.25, 0.4843]], "relaxed_in": "r²SCAN", "starting_structure": "a calculated one from the Alexandria database"}, "ground_state": {"method": "r²SCAN", "program": "dft", "energy_above_hull_meV_per_atom": 95, "magnetic_order": "none"}, "notes_on_the_results": {"notes": ["The plasma frequency is 4.01 eV along b, 1.82 at 5° from the normal to the bc plane and 1.62 at 5° from c, with a root mean square of 2.71. On their own k-mesh, these sums have 0.21 states per eV and atom at the Fermi level.", "The resistivity times λ is 23.0 × 10⁻¹⁶ Ω m² along b, 67.7 at 3° from the normal to the bc plane and 75.4 at 3° from c, with a harmonic mean of 41.9.", "The remaining notes are on the crystal's structure and ground state.", "The crystal lies 95 meV per atom above another structure of this formula, one from the Materials Project in space group P2_1/c."]}, "run_times": {"this_property": ["r²SCAN single point with band energies (6 atoms, 324 k-points, bands at 155 k-points): 11 s on 4 vCPUs (Intel Xeon).", "r²SCAN single point with band energies, 10 runs (6 atoms, 324 k-points): from 5 s (bands at 424 k-points) to 44 s (bands at 2,895 k-points) on 16 vCPUs, summing to 2.6 min.", "BoltzTraP2, band interpolation and Boltzmann transport, 4 runs (6 atoms, 4 bands): from 3 s (155 irreducible k-points) to 56 s (3,161 irreducible k-points) on 4 vCPUs (AMD EPYC), summing to 69 s.", "BoltzTraP2, band interpolation and Boltzmann transport (6 atoms, 4 bands, 8,685 irreducible k-points): 2.7 min on 32 vCPUs (AMD EPYC).", "Together these used 2.2 vCPU-hours."]}}